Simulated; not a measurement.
{"formula": "In2GeI8", "space_group": "C2/m", "property": "Bader charges", "method": {"name": "r²SCAN+rVV10, with Bader's analysis of the density", "program": "our DFT code", "known_error": "In our tests on over 100 crystals, our DFT code's and VASP's mean charges of an element differed by 0.01 e in the median, and by about 0.3 e at most, in perchlorates, where our DFT code's match a calculation with all the electrons."}, "notes": ["A Bader charge is not an oxidation state: in a salt it's usually smaller, and in an alloy it also counts how the atoms share the space.", "Our own script averages the atoms' charges, and gives any maximum of the density on a bond between two like atoms of a non-metal or metalloid to those atoms.", "The values leave out spin–orbit coupling.", "The remaining notes are on the crystal's structure and ground state.", "The gap of a halide in r²SCAN+rVV10 is typically 25 to 35% too narrow, by our tests."], "caution": "The crystal's structure or ground state is in some doubt; see the notes after the results.", "structure": {"cell": {"a": 15.064, "b": 8.604, "c": 7.043, "beta": 91.36}, "sites": [["In", "4i", 0.1718, 0, 0.6088], ["Ge", "2a", 0, 0, 0], ["I", "4i", 0.1761, 0, 0.2193], ["I", "4i", 0.3415, 0, 0.7348], ["I", "8j", 0.0767, 0.2475, 0.7532]], "relaxed_in": "r²SCAN+rVV10", "starting_structure": "a calculated one from the Open Quantum Materials Database"}, "values": {"mean_charges_e": {"In": 1.14, "Ge": 0.76, "I": -0.38}, "mean_basin_volumes_Å3": {"In": 21.5, "Ge": 19.4, "I": 49.0}}, "ground_state": {"method": "r²SCAN+rVV10", "program": "our DFT code", "energy_above_hull_meV_per_atom": 30, "magnetic_order": "none"}, "notes_on_the_results": {"notes": ["The remaining notes are on the crystal's structure and ground state.", "The crystal's relaxation moved far from the starting structure."]}, "run_times": {"this_property": ["Our DFT code, r²SCAN+rVV10 single point with Bader charges (11 atoms, 90 k-points): 24 s on 16 vCPUs (Intel Xeon)."]}}